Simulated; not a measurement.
{"formula": "Cs2SnP2Se6", "space_group": "P2_1/c", "property": "relaxed structure and ground state", "method": {"name": "BLYP", "program": "dft", "in_general": "The crystal is relaxed with density functional theory in a plane-wave PAW code, using BLYP, a GGA functional, with spin. DFT starts from a learned potential's guess (PET-MAD or PET-OMat) where that lies near the starting structure, and from the starting structure too where the guess goes far. A few collinear magnetic orders are tried wherever a moment survives, and the relaxation keeps the starting symmetry unless such an order lowers it. All this is at 0 K, for perfectly ordered crystals, without zero-point energy, spin–orbit coupling, a Hubbard U or long-range dispersion forces."}, "structure": {"cell": {"a": 10.873, "b": 13.968, "c": 11.948, "beta": 94.3}, "sites": [["Cs", "4e", 0.1455, 0.1659, 0.1165], ["Cs", "4e", 0.3339, 0.6625, 0.8313], ["Sn", "4e", 0.2731, 0.0214, 0.7308], ["P", "4e", 0.0137, 0.0412, 0.4151], ["P", "4e", 0.4629, 0.5741, 0.4625], ["Se", "4e", 0.002, 0.5693, 0.778], ["Se", "4e", 0.1563, 0.6354, 0.1112], ["Se", "4e", 0.1889, 0.1188, 0.4322], ["Se", "4e", 0.2535, 0.5564, 0.4469], ["Se", "4e", 0.473, 0.1907, 0.9258], ["Se", "4e", 0.4776, 0.0852, 0.2123]], "relaxed_in": "BLYP", "starting_structure": "a measured one from the Crystallography Open Database", "before_relaxation": {"space_group": "P2_1/c", "cell": {"a": 10.23, "b": 12.99, "c": 10.95, "beta": 94.53}, "sites": [["Cs", "4e", 0.114, 0.1658, 0.0978], ["Cs", "4e", 0.3426, 0.6563, 0.8407], ["Sn", "4e", 0.2774, 0.0184, 0.7303], ["P", "4e", 0.022, 0.0396, 0.4123], ["P", "4e", 0.4707, 0.5792, 0.4663], ["Se", "4e", 0.0004, 0.5792, 0.7695], ["Se", "4e", 0.1366, 0.6526, 0.1178], ["Se", "4e", 0.2126, 0.1068, 0.4346], ["Se", "4e", 0.2551, 0.5718, 0.4591], ["Se", "4e", 0.4426, 0.1911, 0.9076], ["Se", "4e", 0.4643, 0.094, 0.217]]}}, "values": {"volume_Å3_per_atom": 41.12, "density_g_per_cm3": 3.38, "formation_energy_eV_per_atom": -0.621, "band_gap_eV": 1.7, "least_direct_gap_eV": 1.74, "magnetic_order": "none"}, "measured": ["Measured at 293 K: a = 10.230 Å, b = 12.990 Å, c = 10.950 Å and β = 94.53° (Haynes et al., Journal of the American Chemical Society, 2017; COD 4131436). The relaxed volume is 24.7% larger. In the measured cell, the relaxed fractional coordinates put the farthest atom 0.37 Å from its measured place. One P atom's 3 nearest Se in the measured crystal lie at a mean of 2.17 Å, and in the relaxed one the same atoms lie at a mean of 2.24 Å. Either the calculation or the measurement may be at fault, since published coordinates are often much less sure than the cell."], "notes_on_the_results": {"notes": ["Relaxed Cs₂SnP₂Se₆: space group P2_1/c, 44 atoms in the primitive cell, 41.12 Å³ per atom, 3.38 g/cm³", "Neighbours: Cs1 has 7 Se at 3.78 to 4.38 Å [1 more Se at 4.61 Å]. Cs2 has 9 Se at 3.84 to 4.43 Å [1 more Se at 4.84 Å]. Sn has 4 Se at 2.82 to 3.12 Å [SnSe₄, all to one side, with angles of 75 to 160°]. P1 and P2 have 3 Se at 2.19 to 2.28 Å and 1 P at 2.37 Å. Se1 and Se6 have 1 P at 2.24 to 2.25 Å, 1 Sn at 3.06 to 3.12 Å (P–Se–Sn 82 to 83°) and 3 Cs at 3.84 to 4.26 Å. Se2 and Se4 have 1 P at 2.27 to 2.28 Å, 1 Sn at 2.82 to 2.86 Å (P–Se–Sn 87 to 88°) and 2 Cs at 3.94 to 4.27 Å. Se3 has 1 P at 2.19 Å and 3 Cs (1 at 3.78, 1 at 3.82 and 1 at 4.43 Å). Se5 has 1 P at 2.19 Å and 3 Cs (1 at 3.87, 1 at 4.01 and 1 at 4.38 Å). The shortest Cs–P distance is 4.20 Å.", "Formation energy: −0.621 eV per atom, from bcc Cs (space group Im-3m), grey Sn (space group Fd-3m), black P (space group Cmce; measured enthalpies usually start from red P or else from white P, which lies higher) and trigonal Se (space group P3_121).", "Magnetism: no moments survive from a start with parallel spins.", "Band gap (BLYP): 1.70 eV, indirect, from the zone-boundary point k = (0.5, 0, 0) to Γ. At their nearest, the two edges' k-points lie 0.29 Å⁻¹ apart. The least direct gap is 1.74 eV, at a point near k = (0.08, 0, 0.06). Here k is in the reciprocal axes of the conventional cell."]}, "run_times": {"this_calculation": ["The learned potential PET-MAD, first guess at the structure, which DFT may not use (44 atoms): 12 s on 4 vCPUs (AMD EPYC).", "BLYP single point (44 atoms, 8 k-points, spin-polarised): 80 s on 16 vCPUs (Intel Xeon).", "BLYP relaxation, 3 runs (44 atoms): from 25 s (24 k-points, 2 steps) to 2.2 min (8 k-points, 8 steps) on 16 vCPUs, summing to 3.6 min.", "BLYP single point with band energies, 3 runs (44 atoms, 8 k-points): from 25 s (bands at 14 k-points) to 55 s (bands at 51 k-points) on 16 vCPUs (AMD EPYC), summing to 1.8 min.", "Together these used 1.8 vCPU-hours."]}}